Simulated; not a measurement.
{"material": "bilayer CuSe₂Br", "family": "bilayers of layered halides, oxides and other crystals", "design": {"layer": "CuSe2Br"}, "joint": "bilayer CuSe₂Br", "method": "Two layers in vacuum, at 0 K, with their atoms and lattice relaxed in r²SCAN+rVV10 (PAW, 500 eV, and 700 eV for the lattice). They are also pressed up to 1.2 Å closer and relaxed again, and the lower minimum is kept. Stiffnesses are those between the layers' centres of mass, with each plane of atoms free to move as a whole, and that for shear is the mean of two directions. The parted layers keep the joint's lattice. Where a crystal has two unlike gaps that alternate, only one is calculated. Band gaps are found on a k-mesh, where any spin–orbit shift is r²SCAN's, and any shift to HSE06 is interpolated from a mesh that may be coarser. Energies and forces have no spin–orbit coupling or dipole correction. No other stacking, magnetic order or charge-density wave is sought.", "check_against_measurements": {"summary": "The gap was compared with those of 43 bulk crystals (Crystallography Open Database), 36 of them with halogens outermost. On the 40 that gave a value it was 0.02 Å too wide on average, and 0.11 Å off in a change between two of them, against 1.0 Å for predicting none. Only three had gaps under 2 Å, which came out about 0.16 Å too narrow, and without them the error is 0.09 Å against 0.46. All but one had at most 8 atoms in a layer's cell, as only half of the list does. The comparison leaves out hydroxides, which are unchecked, and five layers with pnictogens outermost that had been compared earlier, one of which was 1.1 Å wider than its bulk crystal. The stiffnesses were compared with 13 crystals' each, nearly all from a bulk crystal's elastic constants or vibrations, which needn't be a bilayer's. A change in the shear stiffness was off by a factor of 2.3, against 2.7 for predicting none, and one in the normal stiffness by a factor of 2.6, which is no better than predicting none. Without that same pnictogen the factors are 1.5 and 1.9. The work of separation is unchecked.", "properties": {"gap between the layers": {"bar": "met", "least_change_taken_as_resolved": "0.35 Å"}}, "failed": {"normal stiffness": "an error in a change of 0.96 in the logarithm, against a bar of 0.25 and 0.88 for predicting no change"}}, "start": "The layers began as they lie in a library's structure of the crystal, in space group 14, which a learned potential had relaxed. Their gap began at 2.56 Å. Once relaxed, they were pressed 1.2 Å closer and relaxed again, which led to the same energy, within 0.002 J/m².", "spins": "The calculation has no spin polarisation, since parallel spins didn't lower the energy of one layer, as it began, by over 5 meV a cell.", "k_mesh": [11, 7], "values": {"normal_stiffness_GPa_per_nm": 48.8, "breathing_mode_per_cm": 32.5, "breathing_mode_share_of_rigid_motion": 0.92, "shear_stiffness_GPa_per_nm": 20.1, "shear_modes_per_cm": [14.9, 24.3], "gap_between_outermost_nuclei_angstrom": 2.304, "nearest_atoms": "Se–Br", "nearest_distance_angstrom": 3.47, "work_of_separation_J_per_m2": 0.27, "rigid_pull_angstrom_and_J_per_m2": [[-0.3605, 0.0491], [-0.1805, 0.0104], [-0.0005, 0.0], [0.1795, 0.0074], [0.3595, 0.025], [0.5395, 0.0477], [0.7195, 0.0722], [0.8995, 0.0962], [1.0795, 0.1188]], "one_layer_as_it_lies_in_the_joint": {"method": "HSE06 plus r²SCAN's spin–orbit shift", "band_gap_eV": 1.81}, "bilayer": {"method": "HSE06 plus r²SCAN's spin–orbit shift", "band_gap_eV": 1.65}}, "structure_before_relaxing": {"lattice_angstrom": [[4.9417, 0.0, 0.0], [0.0, 7.9758, 0.0], [0.0, 0.0, 22.68]], "symbols": ["Cu", "Se", "Se", "Br", "Br", "Se", "Se", "Cu", "Cu", "Br", "Se", "Se", "Br", "Cu", "Se", "Se"], "positions_angstrom": [[4.23, 5.198, 8.596], [0.937, 3.788, 7.596], [2.59, 3.758, 9.571], [0.555, 6.699, 10.058], [3.026, 6.656, 7.04], [0.119, 1.621, 7.527], [3.408, 1.591, 9.502], [1.759, 0.182, 8.502], [0.712, 5.561, 14.084], [1.916, 4.103, 15.64], [2.351, 7.001, 13.109], [4.005, 6.971, 15.084], [4.386, 4.06, 12.622], [3.183, 2.602, 14.178], [1.534, 1.192, 13.178], [4.822, 1.162, 15.153]], "layer": [0, 0, 0, 0, 0, 0, 0, 0, 1, 1, 1, 1, 1, 1, 1, 1]}, "structure": {"lattice_angstrom": [[4.8348, 0.0225, 0.0], [0.0363, 7.7734, 0.0], [0.0, 0.0, 22.68]], "symbols": ["Cu", "Se", "Se", "Br", "Br", "Se", "Se", "Cu", "Cu", "Br", "Se", "Se", "Br", "Cu", "Se", "Se"], "positions_angstrom": [[4.01, 5.172, 8.676], [0.82, 3.747, 7.733], [2.423, 3.753, 9.692], [0.427, 6.584, 10.188], [2.85, 6.565, 7.084], [0.006, 1.61, 7.699], [3.229, 1.601, 9.674], [1.639, 0.206, 8.647], [0.874, 5.336, 14.005], [2.034, 3.944, 15.596], [2.46, 6.756, 12.989], [4.064, 6.761, 14.947], [4.457, 3.924, 12.492], [3.208, 2.53, 14.033], [1.619, 1.135, 13.006], [4.841, 1.125, 14.982]], "layer": [0, 0, 0, 0, 0, 0, 0, 0, 1, 1, 1, 1, 1, 1, 1, 1]}, "run_times": ["r²SCAN+rVV10 single points, 2 runs (8 atoms): 23 to 62 s each on 16 vCPUs (AMD EPYC).", "r²SCAN+rVV10 relaxation of the lattice in the DFT code, 2 runs (16 atoms): 247 to 891 s each on 16 vCPUs (AMD EPYC).", "r²SCAN+rVV10 relaxation, 3 runs (8 to 16 atoms): 24 to 362 s each on 16 vCPUs (AMD EPYC, Intel Xeon).", "r²SCAN+rVV10 single points, 9 runs (16 atoms): 61 to 744 s each on 16 vCPUs (AMD EPYC, Intel Xeon).", "r²SCAN+rVV10 band edges, 4 runs (8 to 16 atoms): 25 to 53 s each on 16 vCPUs (AMD EPYC, Intel Xeon).", "r²SCAN spin–orbit band edges (8 atoms): 97 s on 16 vCPUs (AMD EPYC).", "HSE06 band edges, 2 runs (8 to 16 atoms): 162 to 616 s each on 16 vCPUs (AMD EPYC).", "r²SCAN spin–orbit band edges (16 atoms): 176 s on 60 vCPUs (AMD EPYC)."]}